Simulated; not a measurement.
{"step": "SiH3OC(CF3)(CHC(CF3)(O))* → SiH2OC(CF3)(CHC(CF3)(O))* + H*", "face": "Cu(111)", "about": "Part of a network of reactions for the thermal atomic layer deposition of Cu on itself. The slab was cut from the crystal at rev-vdW-DF2's lattice (a = 3.608 Å), and is 6.2 Å thick, with its lowest 50% of atoms held. In rev-vdW-DF2's tests of this slab with Cl, CO and an adatom, a finer k-mesh than the energies' moved an energy of adsorption by up to 0.02 eV (1.4%), a wider cell (where the site was the same) by 0.03 eV (2.2%), and more held layers by 0.04 eV (3.0%), where the percentages are of those energies' mean size.", "method": "Plane-wave PAW DFT in our DFT code. rev-vdW-DF2 made the structures and vibrations, from starts that learned potentials proposed, and r²SCAN+rVV10, optB88-vdW and RPBE are single points on those structures. optB88-vdW is close kin to rev-vdW-DF2, so their agreement shows little, and RPBE has no dispersion, so it binds large fragments too weakly. A star marks what is adsorbed. Each fragment is alone in its cell on a clean face, where a film that grows is crowded and rough. Energies are electronic, with no zero-point energy unless they say so. The slab is Cu100, with its lowest 50 atoms held, in a cell of 1.41 nm² by 25 Å, with a dipole correction. Its k-mesh is 2×2 shifted for structures and 3×3 shifted for energies, which are extrapolated from a Gaussian smearing of 0.2 eV. Each energy had a search for lower electronic states. rev-vdW-DF2's also tested for a magnet, and the other methods have spin only where it found one. Wavenumbers are with the slab held still, so by the reduced mass the stretch of a bond to one of its atoms is too low, by up to about half where that atom is much the lighter. Reactants and products are each at their lowest found, and apart, from runs that aren't among those timed here. For a metal complex that any cycle doses, a whole silane, H2, O2, O3 and N2O, that is only among the forms in which it lands from the gas. Free molecules and solids were relaxed in rev-vdW-DF2 too, in cells and meshes of their own, and each method has one cutoff for them and the slab. Atoms count as bonded within 1.22 times the sum of their covalent radii plus 0.1 Å, and hollows of different stacking aren't told apart.", "search": "The learned potential PET-MAD began 18 scans and 40 guesses with the bonds half made, and refined the lowest, which it also tried at 24 other places. Another learned potential climbed from 32 copies of the lowest tops. DFT tried 4 of the lowest paths, and a lower one may exist. Moves between sites and conformers are taken to be faster than the step. One calculator jumped between all these structures, which is the likely cause of any warning on its trajectory's energy.", "known_errors": ["Against 15 barriers of small molecules on Ru, Rh, Ir and NiAl, derived from measurements (three are those of functionals that match molecular beams, one of them RPBE), the mean absolute error was 0.41 eV (46% of the mean size) in rev-vdW-DF2, 0.50 (55%) in r²SCAN+rVV10, 0.35 (39%) in optB88-vdW and 0.16 (18%) in RPBE. On average rev-vdW-DF2 put the 7 from the gas 0.56 eV (77%) too low, the 5 splittings on the surface 0.29 eV (31%) too low and the 3 recombinations 0.28 eV (22%) too high. In rev-vdW-DF2, 29 differences between them of over 0.2 eV (0.87 on average) were 58% off, and 86% had the right sign. So rev-vdW-DF2 missed our pass mark (0.2 eV and 25%, with differences under 50% off and 85% right in sign). RPBE met it. Trends between faces are barely tested. No measured case had a halogen, a precursor or a large ligand, or was on Mo or a silicide.", "A random 162 steps were searched again on PET-MAD alone, about three times as hard and from another seed. In rev-vdW-DF2 its top was over 0.1 eV lower (about 14% of a typical barrier) in 24, and that much higher in 11. Only 10 of the lower ones were converged saddles that lead to the products, and those were at most 0.5 eV lower.", "As a test of the program alone, VASP made r²SCAN+rVV10 single points on the same structures for 1099 steps of smaller fragments without spin. Its barriers differed from our DFT code's by a mean 0.004 eV (0.6% of their mean size), and by at most 0.03."], "outcome": "The top is a saddle that was converged on DFT's forces, with a negative curvature along its mode. DFT relaxations from its two sides gave the structures before and after it. Those could stop at 0.05 eV/Å, so either may be a shelf and no true minimum.", "top_above_the_reactants_eV": {"rev-vdW-DF2": 0.14, "r²SCAN+rVV10": -0.03, "optB88-vdW": 0.33, "RPBE": 0.14, "range": "0.36 eV, 225% of their mean size (0.36 eV without RPBE)"}, "top_above_the_free_molecule_eV": {"rev-vdW-DF2": -0.64, "r²SCAN+rVV10": -1.52, "optB88-vdW": -0.62, "RPBE": 1.55, "range": "3.07 eV, 284% of their mean size (0.90 eV without RPBE)", "signs": "differ, but only by RPBE's"}, "reaction_energy_eV": {"rev-vdW-DF2": -0.39, "r²SCAN+rVV10": -0.33, "optB88-vdW": -0.26, "RPBE": -1.15, "range": "0.89 eV, 167% of their mean size (0.13 eV without RPBE)", "signs": "agree"}, "rates": {"about": "By transition-state theory, at kT/h over the highest in free energy of the top and the two sides, with no tunnelling, diffusion or count of equivalent paths. Where two fragments meet, a constant is per site, and is to be multiplied by both coverages. The adsorbate's atoms vibrate harmonically on a rigid slab, with imaginary modes and those under 50 cm⁻¹ raised to that, which understates the entropy of what is loosely bound.", "°C": [200, 300, 400], "forward": {"rev-vdW-DF2_zero_point_change_to_the_top_eV": -0.1, "rev-vdW-DF2_prefactor_over_the_top_at_300_°C_per_s": "1.1e+12", "log10_rate_constant_per_s": {"rev-vdW-DF2": [11.6, 11.7, 11.8], "r²SCAN+rVV10": [13.0, 13.1, 13.0], "optB88-vdW": [9.6, 10.0, 10.4], "RPBE": [11.6, 11.7, 11.8], "range": [3.4, 3.1, 2.6], "range_without_RPBE": [3.4, 3.1, 2.6]}}, "backward": {"rev-vdW-DF2_zero_point_change_to_the_top_eV": -0.08, "rev-vdW-DF2_prefactor_over_the_top_at_300_°C_per_s": "9.2e+11", "log10_rate_constant_per_s": {"rev-vdW-DF2": [7.1, 8.0, 8.6], "r²SCAN+rVV10": [9.1, 9.8, 10.3], "optB88-vdW": [6.5, 7.5, 8.2], "RPBE": [-1.0, 1.3, 2.9], "range": [10.1, 8.5, 7.4], "range_without_RPBE": [2.6, 2.3, 2.1]}}, "from_the_gas": {"about": "Of an ideal gas that is trapped at every collision, and then either leaves or takes this step, on 15 sites a nm².", "collisions_per_site_and_s_at_10_Pa": [5200.0, 4800.0, 4400.0], "log10_chance_per_collision": {"rev-vdW-DF2": [0.0, -0.4, -1.1], "r²SCAN+rVV10": [0.0, 0.0, 0.0], "optB88-vdW": [-0.1, -0.6, -1.3], "RPBE": [-22.2, -19.5, -17.5], "range": [22.2, 19.5, 17.5], "range_without_RPBE": [0.1, 0.6, 1.3]}}}, "in_rev-vdW-DF2": {"apart": {"SiH3OC(CF3)(CHC(CF3)(O))*": "O to 2 Cu; C to 1 Cu (×2)", "H*": "H to 3 Cu", "SiH2OC(CF3)(CHC(CF3)(O))*": "O to 1 Cu; Si to 3 Cu; H to 1 Cu"}, "along_the_path": {"before": {"eV_against_the_top_on_the_structures_mesh": -0.03, "parting_Si7–H10_Å": 1.65, "bonded": "O to 1 Cu; C to 1 Cu (×2); Si to 2 Cu; H to 1 Cu (×2)"}, "top": {"eV_against_the_top_on_the_structures_mesh": 0.0, "parting_Si7–H10_Å": 1.93, "bonded": "O to 1 Cu; C to 1 Cu (×2); Si to 2 Cu; H to 1 Cu (×2)"}, "after": {"eV_against_the_top_on_the_structures_mesh": -0.33, "parting_Si7–H10_Å": 2.91, "bonded": "O to 1 Cu; C to 1 Cu (×2); Si to 2 Cu; H to 1 Cu; H to 3 Cu"}}, "at_the_top": {"bonds_to_the_slab_Å": {"O1–Cu(s)": [2.02], "C3–Cu(s)": [2.25], "C5–Cu(s)": [2.09], "Si7–Cu(s)": [2.3, 2.43], "H8–Cu(s)": [1.68], "H10–Cu(s)": [1.57]}, "own_bonds_Å": {"O1–C2": 1.28, "C2–C3": 1.41, "C3–C5": 1.49, "C5–O6": 1.42, "O6–Si7": 1.67, "Si7–H8": 1.64, "Si7–H9": 1.49, "C5–C11": 1.53, "C11–F12": 1.35, "C11–F13": 1.37, "C11–F14": 1.36, "C2–C15": 1.54, "C15–F16": 1.36, "C15–F17": 1.35, "C15–F18": 1.35}, "bader_charge_e": -0.87, "bader_charges_e": {"O1": -1.1, "C2": 0.77, "C3": -0.12, "C5": 0.38, "O6": -1.29, "Si7": 2.2, "C11": 1.7, "F12": -0.61, "F13": -0.65, "F14": -0.65, "C15": 1.73, "F16": -0.64, "F17": -0.64, "F18": -0.61}, "work_function_eV": {"clean": 5.04, "with_it": 5.33}, "d_band_centre_of_the_bonded_atoms_when_clean_eV": -2.45, "largest_move_of_a_slab_atom_Å": 0.19, "wavenumbers_cm-1": "502i 31 42 48 61 63 76 94 109 144 163 180 206 238 262 273 276 296 310 357 373 399 429 472 498 526 542 550 600 622 664 682 701 715 761 786 818 889 964 1035 1056 1071 1082 1103 1130 1162 1212 1225 1373 1387 1442 1567 2185 3075", "structure_Å": "O1 0.00 0.00 1.98; C2 1.21 0.03 2.41; C3 2.10 1.11 2.32; H4 3.09 0.96 2.76; C5 1.63 2.51 2.18; O6 0.37 2.75 2.78; Si7 -0.82 3.64 2.01; H8 -0.14 5.11 1.79; H9 -1.81 3.96 3.07; H10 -1.87 2.16 1.36; C11 2.61 3.44 2.92; F12 2.56 3.23 4.26; F13 3.91 3.23 2.55; F14 2.35 4.76 2.73; C15 1.65 -1.19 3.24; F16 3.00 -1.36 3.25; F17 1.09 -2.34 2.80; F18 1.25 -1.02 4.53; Cu(s) -0.16 0.50 0.03; Cu(s) 2.51 0.53 0.18; Cu(s) 1.31 2.78 0.14; Cu(s) -1.42 2.75 -0.03; Cu(s) -0.12 4.99 0.11"}}, "notes": ["SiH3OC(CF3)(CHC(CF3)(O))* is taken as it lands from the gas, with no full bond from its Si to the slab. A form with one may be much lower, and may be the one in which it lands on another face.", "Whatever has over nine atoms other than H is in a wider cell than the rest. Each energy is taken against its own cell's clean slab.", "In RPBE the reactant lies above the free molecule at this structure, so that method's rates here mean little."], "doubts": ["Some of these results are doubtful; see the notes after them."], "notes_on_the_results": {"doubts": ["On PET-MAD the molecule broke as it landed in 73 of 112 tries, so it probably also has a faster way to split than this one."]}, "run_times": ["a search for a fragment's poses with the learned potential PET-MAD (118 atoms): 3,020 s on 16 vCPUs (Intel Xeon).", "a search for a step's saddles with the learned potential PET-MAD (118 atoms): 863 s on 16 vCPUs (AMD EPYC).", "rev-vdW-DF2 search for a saddle and its ends in our DFT code, with the learned potential PET-MAD choosing the steps, 2 runs (118 atoms): 1,008 to 1,832 s each on 16 vCPUs (AMD EPYC).", "rev-vdW-DF2 relaxation of a slab in our DFT code (100 atoms): 52 s on 16 vCPUs (AMD EPYC).", "rev-vdW-DF2 single point on a slab in our DFT code, with a search for lower electronic states, 3 runs (100 to 118 atoms): 39 to 1,097 s each on 16 vCPUs (AMD EPYC, Intel Xeon).", "r²SCAN+rVV10 single point on a slab in our DFT code, with a search for lower electronic states, 2 runs (100 to 118 atoms): 264 to 1,883 s each on 16 vCPUs (AMD EPYC, Intel Xeon).", "optB88-vdW single point on a slab in our DFT code, with a search for lower electronic states, 2 runs (100 to 118 atoms): 172 to 194 s each on 16 vCPUs (Intel Xeon).", "RPBE single point on a slab in our DFT code, with a search for lower electronic states, 2 runs (100 to 118 atoms): 118 to 203 s each on 16 vCPUs (Intel Xeon).", "searches for saddles and their ends with a learned potential, and not DFT (118 atoms): 32 s on one shared H100.", "rev-vdW-DF2 force constants of an adsorbate by finite differences in our DFT code, 3 runs (118 atoms): 1,159 to 2,510 s each on 16 vCPUs (AMD EPYC, Intel Xeon)."]}